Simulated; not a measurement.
{"formula": "Ta4OTe9I4", "space_group": "C2/c", "property": "orbital make-up of the electronic states", "method": {"name": "r²SCAN+rVV10, with Löwdin's projections of the states", "program": "our DFT code", "known_error": "In our tests on 61 crystals, our DFT code and VASP agreed within 0.05 eV on a centre and 1 point on a share nine times in ten, but another choice of orbitals often changes a share by 10 to 60% of itself, and typically moves a centre by 0.1 eV, or by 0.3 for an early metal's d and 0.7 for a metal's p."}, "notes": ["Our DFT code projects the states on free atoms' orbitals, made orthogonal by Löwdin's method, and our own script averages over energy, so counts and shares are approximate.", "A shell's centre is the mean energy of the middle 80% of its filled states, over all its element's atoms, and its marks are the means around their 10% and 90% points. Its count includes its share of the bonds, so a formally empty shell has one too.", "What a shell has below the lowest energy that is counted, as in the 2s bands of N, O and F, is left out, so its count can be short.", "Energies are from the valence-band top, and states are counted down to −12 eV, or −17 for Te 5s. A shell may have gaps between its marks, so its centre is a mean and needn't be a level. Weight in a distant band can pull a mark far out, and the centre too.", "The shares of the highest filled and the lowest empty state are means over any states that are degenerate with them. Those within 0.3 eV can differ, since a flatter band nearby can outweigh that state.", "The rest of the states lies in shells that aren't named, such as most elements' outer s, or in no orbital, as between the atoms. Most metals' empty p shells aren't projected on, so their neighbours' counts and shares take in part of that weight.", "These states are calculated without spin–orbit coupling, which would split I 5p, Ta 5d and Te 5p.", "The remaining notes are on the crystal's structure and ground state.", "Without spin–orbit coupling, a narrow gap in r²SCAN+rVV10 of a compound of Sb, Te, Hg or Tl can be too wide as well as too narrow."], "caution": "The crystal's structure or ground state is in some doubt; see the notes after the results.", "values": {"filled_shells": {"Ta 5d": {"electrons_per_atom": 3.7, "centre_eV": -2.89, "lower_mark_eV": -7.6, "upper_mark_eV": -0.5}, "O 2p": {"electrons_per_atom": 4.7, "centre_eV": -8.12, "lower_mark_eV": -8.6, "upper_mark_eV": -5.3}, "Te 5s": {"electrons_per_atom": 1.9, "centre_eV": -11.47, "lower_mark_eV": -13.4, "upper_mark_eV": -7.0}, "Te 5p": {"electrons_per_atom": 4.0, "centre_eV": -3.19, "lower_mark_eV": -5.1, "upper_mark_eV": -1.3}, "I 5p": {"electrons_per_atom": 5.3, "centre_eV": -2.72, "lower_mark_eV": -4.4, "upper_mark_eV": -1.3}}, "shares_within_0.3_eV_of_the_valence_band_top_percent": {"Ta 5d": 59, "Te 5p": 25, "I 5p": 13, "O 2p": 1, "the rest": 2}, "shares_within_0.3_eV_of_the_conduction_band_bottom_percent": {"Ta 5d": 63, "Te 5p": 24, "I 5p": 4, "O 2p": 3, "Te 5s": 1, "the rest": 4}, "shares_of_the_highest_filled_state_percent": {"Ta 5d": 53, "Te 5p": 29, "I 5p": 14, "O 2p": 1, "Te 5s": 1, "the rest": 2}, "shares_of_the_lowest_empty_state_percent": {"Ta 5d": 68, "Te 5p": 19, "I 5p": 4, "O 2p": 3, "Te 5s": 1, "the rest": 5}}, "structure": {"cell": {"a": 21.957, "b": 6.208, "c": 20.332, "beta": 122.39}, "sites": [["Ta", "8f", 0.0642, 0.0516, 0.3627], ["Ta", "8f", 0.0764, 0.288, 0.2376], ["O", "4e", 0, 0.104, 0.25], ["Te", "4e", 0, 0.648, 0.25], ["Te", "8f", 0.0187, 0.3516, 0.4284], ["Te", "8f", 0.0623, 0.0127, 0.6273], ["Te", "8f", 0.1709, 0.3568, 0.4033], ["Te", "8f", 0.1818, 0.011, 0.8374], ["I", "8f", 0.1412, 0.2021, 0.9966], ["I", "8f", 0.1763, 0.4599, 0.7251]], "relaxed_in": "r²SCAN+rVV10", "starting_structure": "a measured one from the Crystallography Open Database"}, "ground_state": {"method": "r²SCAN+rVV10", "program": "our DFT code", "energy_above_hull_meV_per_atom": 28, "magnetic_order": "none"}, "notes_on_the_results": {"notes": ["The remaining notes are on the crystal's structure and ground state.", "The ground state's band edges weren't searched for again with spin–orbit coupling, so its gap with that may be too wide."]}, "run_times": {"this_property": ["Our DFT code, r²SCAN+rVV10 single point with density of states (36 atoms, 5×5×5 k-mesh, 10×10×10 k-mesh for the density of states): 15 min on 16 vCPUs (AMD EPYC)."]}}